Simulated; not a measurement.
{"formula": "BaAg3Cd2", "space_group": "P6/mmm", "property": "orbital make-up of the electronic states", "method": {"name": "r²SCAN, with Löwdin's projections of the states", "program": "our DFT code", "known_error": "In our tests on 61 crystals, our DFT code and VASP agreed within 0.05 eV on a centre and 1 point on a share nine times in ten, but another choice of orbitals often changes a share by 10 to 60% of itself, and typically moves a centre by 0.1 eV, or by 0.3 for an early metal's d and 0.7 for a metal's p."}, "notes": ["Our DFT code projects the states on free atoms' orbitals, made orthogonal by Löwdin's method, and our own script averages over energy, so counts and shares are approximate.", "A shell's centre is the mean energy of the middle 80% of its filled states, over all its element's atoms, and its marks are the means around their 10% and 90% points. Its count includes its share of the bonds, so a formally empty shell has one too.", "In our tests against measurement (in arXiv:1505.05245 and arXiv:2007.11150), r²SCAN put the d states of Zn and Cd 1.6 to 3.2 eV too high.", "Energies are from the Fermi level, and states are counted down to −12 eV, or −17 for Ba 5p and Cd 4d. A shell may have gaps between its marks, so its centre is a mean and needn't be a level. Weight in a distant band can pull a mark far out, and the centre too.", "Densities of states are of both spins, and are converged to about 5%, except beside narrow peaks and in dips. Those at the Fermi level are averaged over about 0.1 eV, so beside a steep edge they take in its tail.", "The empty d shell of Ba is projected on for the shares, and not for the counts.", "The d shell of Ba is wide enough to take in part of the neighbours' states, so its weight at the Fermi level can be too high.", "These states are calculated without spin–orbit coupling, which would split Ba 5p."], "caution": "Some of these results are doubtful; see the notes after them.", "structure": {"cell": {"a": 6.019, "c": 4.61}, "sites": [["Ba", "1a", 0, 0, 0], ["Ag", "3g", 0.5, 0, 0.5], ["Cd", "2c", "1/3", "2/3", 0]], "relaxed_in": "r²SCAN", "starting_structure": "a calculated one from the Alexandria database"}, "values": {"filled_shells": {"Ba 5p": {"electrons_per_atom": 6.0, "centre_eV": -14.21, "lower_mark_eV": -14.3, "upper_mark_eV": -14.1}, "Ag 4d": {"electrons_per_atom": 9.9, "centre_eV": -4.89, "lower_mark_eV": -5.7, "upper_mark_eV": -4.2}, "Cd 4d": {"electrons_per_atom": 10.0, "centre_eV": -9.25, "lower_mark_eV": -9.4, "upper_mark_eV": -9.0}}, "states_at_the_fermi_level_per_eV_per_atom": 0.39, "mean_states_per_eV_per_atom_in_ranges_from_the_fermi_level": {"−1.5 to 0 eV": 0.37, "−0.3 to 0 eV": 0.34, "0 to 0.3 eV": 0.45, "0 to 1.5 eV": 0.48}, "shares_at_the_fermi_level_percent": {"Ba 5d": 32, "Ag 4d": 5, "Cd 4d": 1, "the rest": 62}, "states_at_the_fermi_level_per_eV_per_atom_of_its_element": {"Ba 5d": 0.74, "Ag 4d": 0.039, "Cd 4d": 0.009}}, "ground_state": {"method": "r²SCAN", "program": "our DFT code", "energy_above_hull_meV_per_atom": 5, "magnetic_order": "none"}, "notes_on_the_results": {"notes": ["Within 1.5 eV of the Fermi level the density of states, per eV and atom and averaged over about 0.1 eV, is highest (0.58) at −0.80 eV. Within 1.5 eV of the Fermi level it is lowest (0.24) at the lower end of that range.", "The rest of the states lies in shells that aren't named, such as most elements' outer s, or in no orbital, as between the atoms. At the Fermi level it is so large that the named shells are a poor description. Most metals' empty p shells aren't projected on, so their neighbours' counts and shares take in part of that weight."]}, "run_times": {"this_property": ["Our DFT code, r²SCAN single point with density of states, 2 runs (6 atoms, 392 k-points, 2,366-point k-mesh for the density of states): 44 to 46 s each on 4 vCPUs (Intel Xeon).", "Of these, the runs added for the analysis of the shells (methods run: r²SCAN) used 2.9 vCPU-minutes.", "Of these, the runs added for the analysis of the Fermi level (methods run: r²SCAN) used 3.1 vCPU-minutes.", "A calculation may also rest on runs that weren't added for it."]}}